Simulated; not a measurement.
{"material": "amorphous Ti₀.₆Y₀.₄O₁.₈ on monolayer WS₂", "family": "amorphous insulators on monolayer channels", "design": {"channel": "WS2", "host": "Ti", "guest": "Y", "share": 0.4, "nitrogen": 0}, "what": "one cell of amorphous Ti₀.₆Y₀.₄O₁.₈", "formula": "Ti21Y14O63", "method": "Quenched from the melt with the learned potential PET-MAD, which also gave the vibrations, and relaxed with its cell in r²SCAN (our DFT code). The gap with vibrations is from one snapshot, so its difference from the gap at rest is noisy. A gap is at Γ. It passes over one filled level for every 20 anions, and up to as many empty ones that are spread over fewer than ten atoms. The optical permittivity is from r²SCAN in VASP.", "check_against_measurements": {"summary": "This method failed its check, against 20 barriers for holes by photoemission on MoS₂ and WS₂ of one or more layers. A change of insulator was 1.31 eV off (root mean square), where 0.5 was allowed and predicting no change gives 1.28. The values were 1.0 eV off, and the worst, one each of TiO₂ and ZnO, 2.5 eV. Three changes of channel on silica were 0.95 eV off, against 0.57. Six conduction edges by internal photoemission were from 0.4 eV too low to 1.4 eV too high. These figures are from before hydrogen was tethered to the anions in the melt. The channel's gap, which the barrier for electrons subtracts, is unchecked, as are the density, the permittivity and the bonds.", "properties": {}}, "caveats": ["By our own rule, a cell is partly crystallised if its cations' strongest Bragg peak is over half a perfect crystal's. Glassy ones have 0.15 to 0.4 of it, and some lie between.", "The hybrid's gaps of these glasses can miss those of real films by about 2 eV either way. Silica's is 9.9 eV against a measured 8.9 (Afanas'ev and Stesmans, 2000)."], "quench_ps": 14.1, "partly_crystallised": false, "density_g_cm3": 4.268, "optical_permittivity_zz": 4.312, "gap_ev": {"r2scan": 3.539, "hse06": 4.702, "dielectric_dependent_pbe0": 5.294, "dielectric_dependent_pbe0_with_vibrations": 5.266}, "cations": {"Ti": {"anions_around": 5.333, "median_bond_angstrom": 1.914}, "Y": {"anions_around": 6.929, "median_bond_angstrom": 2.328}}, "largest_force_left_ev_angstrom": 0.039, "structure_from_learned_potential": {"lattice_angstrom": [[10.83, 0.0, 0.0], [0.0, 10.83, 0.0], [0.0, 0.0, 10.83]], "sites_fractional": [["Ti", 0.7192, 0.1566, 0.1505], ["O", 0.5027, 0.2673, 0.5717], ["O", 0.4249, 0.83, 0.7851], ["O", 0.5613, 0.5123, 0.7786], ["Ti", 0.5692, 0.9619, 0.3819], ["Y", 0.3093, 0.0155, 0.5219], ["Y", 0.3176, 0.9997, 0.8717], ["Ti", 0.9535, 0.3152, 0.1679], ["O", 0.5482, 0.5709, 0.5024], ["O", 0.2654, 0.6373, 0.8261], ["O", 0.1262, 0.6796, 0.6101], ["Ti", 0.4736, 0.6575, 0.3714], ["O", 0.1535, 0.1905, 0.8527], ["O", 0.4286, 0.0623, 0.6999], ["O", 0.4017, 0.3401, 0.3711], ["Y", 0.2318, 0.4298, 0.2688], ["Ti", 0.7657, 0.0898, 0.8428], ["O", 0.0806, 0.2776, 0.3206], ["Ti", 0.1562, 0.7269, 0.9618], ["Y", 0.9583, 0.6054, 0.237], ["O", 0.6705, 0.0044, 0.2294], ["O", 0.8611, 0.2448, 0.8106], ["O", 0.5695, 0.4235, 0.0189], ["O", 0.9253, 0.9488, 0.2617], ["Y", 0.6747, 0.4453, 0.2034], ["Ti", 0.02, 0.2502, 0.7568], ["O", 0.3502, 0.3575, 0.727], ["O", 0.7801, 0.4834, 0.6535], ["Y", 0.6027, 0.8921, 0.0776], ["Ti", 0.3408, 0.3565, 0.5407], ["Ti", 0.7685, 0.6823, 0.988], ["O", 0.8923, 0.1808, 0.4695], ["O", 0.0576, 0.4373, 0.1302], ["O", 0.5851, 0.2416, 0.208], ["Ti", 0.5451, 0.2421, 0.4035], ["Ti", 0.1512, 0.1419, 0.2284], ["O", 0.5332, 0.5745, 0.2501], ["Ti", 0.4754, 0.2183, 0.7386], ["O", 0.0914, 0.4089, 0.8113], ["O", 0.8875, 0.747, 0.6361], ["Ti", 0.8561, 0.7657, 0.4759], ["O", 0.1373, 0.0686, 0.405], ["O", 0.417, 0.9598, 0.0503], ["O", 0.7323, 0.8797, 0.4285], ["O", 0.8698, 0.4168, 0.2784], ["Y", 0.4406, 0.2689, 0.0651], ["Y", 0.0057, 0.9034, 0.7065], ["O", 0.0524, 0.7325, 0.0975], ["O", 0.1663, 0.8955, 0.955], ["O", 0.6596, 0.3598, 0.3992], ["O", 0.2794, 0.2312, 0.1793], ["O", 0.0444, 0.1148, 0.6506], ["Y", 0.3118, 0.8365, 0.1918], ["O", 0.0974, 0.5395, 0.3633], ["Y", 0.9768, 0.5778, 0.728], ["Ti", 0.0586, 0.2043, 0.5016], ["O", 0.8207, 0.6128, 0.421], ["O", 0.8324, 0.5694, 0.8781], ["O", 0.0347, 0.1605, 0.1077], ["O", 0.4972, 0.9037, 0.5293], ["O", 0.35, 0.7046, 0.5488], ["O", 0.2135, 0.9076, 0.6847], ["O", 0.3128, 0.6338, 0.3124], ["O", 0.681, 0.9844, 0.7474], ["O", 0.4409, 0.0743, 0.3696], ["Ti", 0.0648, 0.912, 0.3588], ["O", 0.8005, 0.3058, 0.0687], ["Ti", 0.5535, 0.8825, 0.6886], ["Ti", 0.8245, 0.039, 0.3868], ["O", 0.1534, 0.9665, 0.1987], ["Ti", 0.6343, 0.5776, 0.6447], ["O", 0.6943, 0.0727, 0.9978], ["Ti", 0.2751, 0.7403, 0.6893], ["O", 0.9132, 0.0079, 0.8607], ["O", 0.3111, 0.4154, 0.9951], ["O", 0.3056, 0.6948, 0.0529], ["Y", 0.9859, 0.9425, 0.0579], ["O", 0.7848, 0.6004, 0.1298], ["O", 0.5013, 0.8211, 0.2848], ["Y", 0.4394, 0.5832, 0.9399], ["O", 0.8443, 0.1664, 0.2539], ["O", 0.2413, 0.2218, 0.5411], ["O", 0.3845, 0.1972, 0.8928], ["O", 0.0112, 0.3449, 0.5963], ["O", 0.8074, 0.839, 0.0279], ["O", 0.015, 0.7471, 0.3868], ["O", 0.0337, 0.7343, 0.8382], ["Ti", 0.1881, 0.6585, 0.4495], ["O", 0.2565, 0.4874, 0.5046], ["O", 0.6012, 0.7075, 0.9837], ["Ti", 0.242, 0.3393, 0.8602], ["O", 0.6414, 0.7421, 0.6766], ["O", 0.225, 0.843, 0.3966], ["Y", 0.7188, 0.3976, 0.8717], ["O", 0.6257, 0.2245, 0.8071], ["O", 0.6638, 0.105, 0.4381], ["Y", 0.839, 0.3959, 0.4771], ["O", 0.9485, 0.9436, 0.4937]]}, "structure_after_r2scan": {"lattice_angstrom": [[10.899, 0.026, 0.059], [0.026, 10.7, 0.212], [0.059, 0.212, 10.874]], "sites_fractional": [["Ti", 0.7205, 0.1595, 0.1502], ["O", 0.5009, 0.2625, 0.5653], ["O", 0.4273, 0.8209, 0.7873], ["O", 0.5571, 0.5142, 0.778], ["Ti", 0.5699, 0.9603, 0.3827], ["Y", 0.3097, 0.0138, 0.5204], ["Y", 0.3194, 0.9967, 0.8701], ["Ti", 0.9514, 0.3225, 0.1686], ["O", 0.5484, 0.5674, 0.5005], ["O", 0.2645, 0.6344, 0.8299], ["O", 0.1257, 0.6776, 0.6134], ["Ti", 0.4725, 0.6537, 0.3687], ["O", 0.1615, 0.1818, 0.85], ["O", 0.4313, 0.0582, 0.6998], ["O", 0.4, 0.3436, 0.3664], ["Y", 0.229, 0.4339, 0.265], ["Ti", 0.7666, 0.0893, 0.8412], ["O", 0.079, 0.2809, 0.3197], ["Ti", 0.1538, 0.7257, 0.9663], ["Y", 0.9535, 0.6115, 0.2437], ["O", 0.6714, 0.004, 0.228], ["O", 0.8646, 0.2469, 0.8145], ["O", 0.5678, 0.4247, 0.0181], ["O", 0.9263, 0.9533, 0.2635], ["Y", 0.6739, 0.4467, 0.2003], ["Ti", 0.0233, 0.2431, 0.759], ["O", 0.3535, 0.3533, 0.7192], ["O", 0.7759, 0.4798, 0.6587], ["Y", 0.6054, 0.8932, 0.0787], ["Ti", 0.3403, 0.3533, 0.5349], ["Ti", 0.7705, 0.6866, 0.9864], ["O", 0.8918, 0.1806, 0.4712], ["O", 0.0553, 0.4473, 0.1303], ["O", 0.5848, 0.2426, 0.2061], ["Ti", 0.5439, 0.2421, 0.3991], ["Ti", 0.1475, 0.1455, 0.2286], ["O", 0.5301, 0.5751, 0.2455], ["Ti", 0.4792, 0.2157, 0.7354], ["O", 0.0946, 0.4021, 0.8065], ["O", 0.8893, 0.7454, 0.6432], ["Ti", 0.8566, 0.7667, 0.4838], ["O", 0.1362, 0.069, 0.4056], ["O", 0.4181, 0.9555, 0.0483], ["O", 0.7332, 0.8799, 0.4312], ["O", 0.8683, 0.4207, 0.2807], ["Y", 0.4394, 0.2672, 0.0639], ["Y", 0.0093, 0.9, 0.7095], ["O", 0.0539, 0.7384, 0.1043], ["O", 0.1627, 0.8963, 0.9511], ["O", 0.6592, 0.3599, 0.3957], ["O", 0.2765, 0.2346, 0.1787], ["O", 0.0452, 0.1112, 0.6515], ["Y", 0.3105, 0.8344, 0.1911], ["O", 0.0977, 0.5413, 0.3624], ["Y", 0.9749, 0.5726, 0.7335], ["Ti", 0.057, 0.2066, 0.5019], ["O", 0.8228, 0.6126, 0.4286], ["O", 0.8307, 0.5681, 0.8811], ["O", 0.032, 0.1681, 0.1086], ["O", 0.4972, 0.9035, 0.5313], ["O", 0.349, 0.7011, 0.5492], ["O", 0.2162, 0.9049, 0.6842], ["O", 0.3115, 0.6368, 0.3128], ["O", 0.677, 0.9784, 0.7595], ["O", 0.4427, 0.0755, 0.3674], ["Ti", 0.0652, 0.913, 0.3607], ["O", 0.8004, 0.3142, 0.0698], ["Ti", 0.553, 0.8812, 0.6914], ["Ti", 0.8252, 0.0413, 0.388], ["O", 0.1535, 0.9688, 0.1987], ["Ti", 0.6321, 0.5769, 0.6424], ["O", 0.6983, 0.0796, 0.9976], ["Ti", 0.2733, 0.7347, 0.6886], ["O", 0.9154, 0.0086, 0.8581], ["O", 0.313, 0.4126, 0.9849], ["O", 0.3032, 0.6924, 0.0541], ["Y", 0.9872, 0.9474, 0.0593], ["O", 0.784, 0.6069, 0.1323], ["O", 0.5005, 0.8217, 0.2867], ["Y", 0.4407, 0.5891, 0.9374], ["O", 0.841, 0.172, 0.2563], ["O", 0.2401, 0.2189, 0.5386], ["O", 0.392, 0.1939, 0.8917], ["O", 0.0096, 0.3435, 0.596], ["O", 0.8103, 0.8431, 0.0285], ["O", 0.0137, 0.7474, 0.393], ["O", 0.0336, 0.727, 0.8438], ["Ti", 0.1871, 0.6568, 0.4514], ["O", 0.254, 0.4868, 0.5042], ["O", 0.6047, 0.7123, 0.9811], ["Ti", 0.2469, 0.3353, 0.8538], ["O", 0.6441, 0.7426, 0.6682], ["O", 0.2238, 0.8425, 0.3975], ["Y", 0.7166, 0.3985, 0.8717], ["O", 0.6315, 0.2259, 0.7956], ["O", 0.6631, 0.104, 0.4355], ["Y", 0.8336, 0.3967, 0.4806], ["O", 0.9474, 0.9418, 0.4955]]}, "run_times": ["r²SCAN and HSE06 on the channel in our DFT code, 2 runs (3 to 12 atoms): 22 to 28 s each on 16 vCPUs (AMD EPYC, Intel Xeon).", "melt, quench and vibrations of the glass with PET-MAD, 6 runs (98 atoms): 1,936 to 2,183 s each on 4 vCPUs (AMD EPYC).", "r²SCAN relaxation of the glass in our DFT code, 6 runs (98 atoms): 217 to 572 s each on 16 vCPUs (AMD EPYC, Intel Xeon).", "levels of the glass in our DFT code, once with HSE06 and twice with dielectric-dependent PBE0, 6 runs (98 atoms): 278 to 451 s each on 16 vCPUs (AMD EPYC).", "melt and quench of the film with PET-MAD, 16 runs (124 atoms): 1,839 to 3,782 s each on 4 vCPUs (AMD EPYC).", "relaxation of the sheet on the film with PET-MAD and D3, 16 runs (160 atoms): 332 to 733 s each on 4 vCPUs (AMD EPYC, Intel Xeon).", "r²SCAN+rVV10 relaxation of the stack in our DFT code, 16 runs (160 atoms): 65 to 120 s each on 16 vCPUs (AMD EPYC, Intel Xeon)."]}